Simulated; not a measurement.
{"material": "amorphous Mo₅₄B₃₀Ti₁₀W₆", "nominal_atomic_percent": {"B": 30.0, "Mo": 54.0, "Ti": 10.0, "W": 6.0}, "how_its_cells_were_made": "The learned potential PET-MAD-S 1.6 cooled 6 melts of about 100 atoms (starting temperature 3900 to 4200 K) at 110 to 120 K/ps, with its pressure corrected to DFT's, to 45% of their starting temperature, and then to 300 K in a few ps. VASP, in r²SCAN at one k-point, without spin, then relaxed each glass's atoms and volume at 0 K. So fast a quench leaves more disorder than a real glass has, and the composition may really crystallise or unmix.", "cells": 6, "density": {"method": "The volume that VASP's r²SCAN gave after the learned potential's quench.", "known_error": "Against 31 measured amorphous metals it was 3% high on average, and its root-mean-square error in a change was 9%.", "g_per_cm3": 8.98}, "resistivity": {"method": "Calculated by the Kubo–Greenwood formula, in r²SCAN without spin, by our plane-wave PAW DFT code, at 500 eV on a shifted 3×3×3 mesh. The formula's delta function is broadened to a half-width of 0.1 eV at 1/e of its height. The cells' conductivities are averaged over the axes and then over the cells. The structure is VASP's relaxed one, with no thermal motion, so the temperature enters only by the Fermi function. Spin–orbit coupling, localisation beyond the cell, and a real sample's impurities, voids and surfaces are left out.", "known_error": "It narrowly missed our bar on 93 measured amorphous metals with under 40% of Mn, Fe and Co. It was about 10% low on average, and the root-mean-square error of the logarithm was 26% (32% among films), against 53% for one constant. By a split made afterwards, the 71 that are based on transition metals give 21% against 28%, with 83% of clearly different pairs in the right order, where our bar is 85%. All ten that measure over 300 µΩ cm came out at 0.4 to 0.7 of that. Only one of the 93 held nitrogen, and none was a boride or phosphide of an early transition metal.", "numerical_tests": "In tests on other cells, a 4×4×4 mesh moved seven resistivities by −2 to +7%. In PBEsol, 200 atoms moved three glasses' by about 1%, and raised a better conductor's by 19%. Our own sum on VASP's matrix elements agreed within 3% in three cells, in r²SCAN and PBEsol.", "cautions": ["Some of these results are doubtful; see the notes after them."], "at_300_k_microohm_cm": 149.0, "its_standard_error_over_the_cells": 3.0, "by_cell_microohm_cm": {"1": 153.0, "2": 151.0, "3": 141.0, "4": 154.0, "5": 140.0, "6": 154.0}, "at_other_broadenings_microohm_cm": {"0.05 eV": 159.0, "0.2 eV": 145.0, "0.4 eV": 141.0}, "notes_on_the_results": {"cautions": ["In cells 1, 2 and 6, the program found no broadening at which the conductivity is level at 300 K.", "Among the checked alloys that were calculated at 100 to 200 µΩ cm, one constant did as well as this method (22%), so a small difference from another such alloy may not be real."]}}, "thermal_conductivity": {"method": "The electrons' part is from the same Kubo–Greenwood sums, in r²SCAN without spin, by our plane-wave PAW DFT code. The vibrations' part is by the harmonic theory of Allen and Feldman, in r²SCAN without spin, by our plane-wave PAW DFT code. That relaxed the atoms of cells 1 and 2 again, and found the force constants by perturbation theory, at 500 eV and Γ with the levels smeared by 0.2 eV. They were interpolated to 4×4×4 wavevectors, and the theory's delta function was given a standard deviation of 0.71 meV. The structure is frozen at every temperature. Anharmonicity and the long free paths of sound waves are left out.", "known_error": "It failed our check on 17 totals from laboratories, with a root-mean-square error of the logarithm of 44%, against 42% for a guess from one resistivity for all. Without one paper's three Fe–Sn films, whose values are indirect, those are 27 and 39%. By a split made afterwards, the seven non-magnetic ones, all bulk glasses of Zr or Pd, give 9 and 15%, but are too few to judge by. The electrons' part has the resistivity's error. In five non-magnetic glasses the vibrations' part was 0.4 to 0.8 of what the measured total leaves after the Wiedemann–Franz law. Only room temperature was compared.", "total_at_300_k_w_per_m_k": 5.51, "electrons_part_at_300_k_w_per_m_k": 4.88, "their_lorenz_number_v2_per_k2": 2.41e-08, "vibrations_part_at_300_k_w_per_m_k": 0.63, "total_by_temperature_w_per_m_k": {"100 K": 2.11, "150 K": 3.02, "200 K": 3.86, "250 K": 4.69, "300 K": 5.51, "400 K": 7.16, "500 K": 8.84, "600 K": 10.5}}, "thermopower": {"method": "The same Kubo–Greenwood sums, in r²SCAN without spin, by our plane-wave PAW DFT code.", "known_error": "It isn't converged in the mesh or the broadening, and halving or doubling that flipped its sign in about a third of 270 alloys. In three papers' nine glasses, eight of them based on Ca or Ga, its sign was right, and its root-mean-square error was 4 µV/K, against 6 for guessing zero. It didn't follow their changes with composition.", "at_300_k_microvolt_per_k": -0.3, "its_standard_error_over_the_cells": 2.0, "at_other_broadenings_microvolt_per_k": {"0.05 eV": -1.5, "0.2 eV": -0.2}}, "density_of_states": {"method": "Our sums over the same levels, in r²SCAN without spin, by our plane-wave PAW DFT code, each broadened by exp(−x²/s²) with s = 0.15 eV, and counting both spins.", "known_error": "It wasn't checked against measurements. A measured Sommerfeld coefficient is larger than the bare one, by the electrons' coupling to vibrations and spins.", "at_the_fermi_level_per_ev_and_atom": 0.55, "bare_sommerfeld_coefficient_mj_per_k2_and_mole_of_atoms": 1.3, "by_depth_below_the_fermi_level_per_ev_and_atom": {"0.5 eV": 0.64, "1 eV": 0.73, "1.5 eV": 0.81, "2 eV": 0.87, "2.5 eV": 0.92, "3 eV": 0.92, "3.5 eV": 0.87, "4 eV": 0.76, "4.5 eV": 0.62, "5 eV": 0.52, "5.5 eV": 0.39, "6 eV": 0.26, "6.5 eV": 0.03, "7 eV": 0.18, "7.5 eV": 0.12, "8 eV": 0.18}}, "thermodynamics": {"method": "Our harmonic sums over the modes of cells 1 and 2, in r²SCAN without spin, by our plane-wave PAW DFT code, at constant volume and with no part for electrons or spins.", "known_error": "They weren't checked against measurements. They leave out anharmonicity, expansion, the glass transition and the configurational entropy.", "heat_capacity_j_per_g_k": {"100 K": 0.154, "150 K": 0.212, "200 K": 0.25, "250 K": 0.276, "300 K": 0.293, "400 K": 0.315, "500 K": 0.327, "600 K": 0.334}, "vibrational_entropy_at_300_k_j_per_k_and_mole_of_atoms": 24.7, "zero_point_energy_mev_per_atom": 53.2}, "run_times": ["r²SCAN ground state and Kubo–Greenwood sums in our DFT code, 6 runs (100 atoms): 153 to 169 s each on 16 vCPUs (AMD EPYC).", "r²SCAN relaxation, perturbation theory and Allen–Feldman sums in our DFT code, 2 runs (100 atoms): 507 to 579 s each on 16 vCPUs (AMD EPYC)."]}